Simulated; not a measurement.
{"formula": "Ba3Sc2TaO9", "space_group": "P-3m1", "property": "Bader charges", "method": {"name": "r²SCAN, with Bader's analysis of the density", "program": "our DFT code", "known_error": "In our tests on over 100 crystals, our DFT code's and VASP's mean charges of an element differed by 0.01 e in the median, and by about 0.3 e at most, in perchlorates, where our DFT code's match a calculation with all the electrons."}, "notes": ["Sites are numbered by element in the order of the structure's list, and are given only where an element's atoms differ by 0.05 e or more.", "A Bader charge is not an oxidation state: in a salt it's usually smaller, and in an alloy it also counts how the atoms share the space.", "Our own script averages the atoms' charges, and gives any maximum of the density on a bond between two like atoms of a non-metal or metalloid to those atoms.", "Electrons between the atoms, as in an electride, count as an atom's unless the density has a maximum there.", "The values leave out spin–orbit coupling.", "The remaining notes are on the crystal's structure and ground state.", "r²SCAN can give a metal moments that are too large, or that the real one lacks, and can choose the wrong order."], "caution": "The crystal's structure or ground state is in some doubt; see the notes after the results.", "structure": {"cell": {"a": 5.843, "c": 7.201}, "sites": [["Ba", "1a", 0, 0, 0], ["Ba", "2d", "1/3", "2/3", 0.3292], ["Sc", "2d", "1/3", "2/3", 0.8308], ["Ta", "1b", 0, 0, 0.5], ["O", "3e", 0.5, 0, 0], ["O", "6i", 0.1612, 0.8388, 0.6593]], "relaxed_in": "r²SCAN", "starting_structure": "a calculated one from the Alexandria database"}, "values": {"mean_charges_e": {"Ba": 1.58, "Sc": 2.09, "Ta": 2.98, "O": -1.32}, "charges_of_unlike_sites_e": {"O1": -1.27, "O2": -1.35}, "mean_basin_volumes_Å3": {"Ba": 22.0, "Sc": 8.2, "Ta": 8.8, "O": 13.5}}, "ground_state": {"method": "r²SCAN", "program": "our DFT code", "energy_above_hull_meV_per_atom": 31, "magnetic_order": "ferromagnetic", "kind_of_order_is_decided_in_this_method": false}, "notes_on_the_results": {"notes": ["The remaining notes are on the crystal's structure and ground state.", "The magnetic order is undecided, since the lowest states are too close to rank with confidence.", "The ground state's Fermi level lies about 0.2 eV below a gap of about 3.7 eV, with 1 hole between them for every 15 atoms. The crystal's carriers and moments are those of holes in its anions' p bands. A functional without exact exchange spreads such holes too far, and so can a hybrid on the same symmetric structure. A real crystal would probably trap them, on single anions or in bonds between two, and not be a magnetic metal."]}, "run_times": {"this_property": ["Our DFT code, r²SCAN single point with Bader charges (15 atoms, 486 k-points, spin-polarised): 30 s on 16 vCPUs (AMD EPYC)."]}}